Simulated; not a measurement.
{"formula": "Tb12Re5C15", "space_group": "P-62m", "property": "Bader charges", "method": {"name": "r²SCAN, with Bader's analysis of the density", "program": "our DFT code", "known_error": "In our tests on ten compounds of lanthanides with 4f in the core, our DFT code's charge on the lanthanide was 0.03 to 0.08 e higher than VASP's, and no other element's differed by more."}, "notes": ["Sites are numbered by element in the order of the structure's list, and are given only where an element's atoms differ by 0.05 e or more.", "A Bader charge is not an oxidation state: in a salt it's usually smaller, and in an alloy it also counts how the atoms share the space.", "Our own script averages the atoms' charges, and gives any maximum of the density on a bond between two like atoms of a non-metal or metalloid to those atoms.", "Electrons between the atoms, as in an electride, count as an atom's unless the density has a maximum there.", "The values leave out spin–orbit coupling.", "The remaining notes are on the crystal's structure and ground state.", "Tb is calculated as trivalent, with its 4f electrons held in the core, so their moment and levels are left out. Its PAW file is pslibrary's, regenerated with an added f projector that was set by agreement with VASP.", "The ground state's values with spin–orbit coupling are our DFT code's without it, plus the changes that VASP finds in r²SCAN, since our DFT code can't add it with our PAW files that hold 4f electrons in the core."], "structure": {"cell": {"a": 10.737, "c": 5.122}, "sites": [["Tb", "3f", 0.2055, 0, 0], ["Tb", "3f", 0.5743, 0, 0], ["Tb", "6k", 0.186, 0.4559, 0.5], ["Re", "2c", "1/3", "2/3", 0], ["Re", "3g", 0.8472, 0, 0.5], ["C", "3g", 0.2131, 0, 0.5], ["C", "3g", 0.5423, 0, 0.5], ["C", "3g", 0.6682, 0, 0.5], ["C", "6j", 0.1894, 0.4703, 0]], "relaxed_in": "r²SCAN", "starting_structure": "a calculated one from the Materials Project"}, "values": {"mean_charges_e": {"Tb": 1.71, "Re": 0.27, "C": -1.46}, "charges_of_unlike_sites_e": {"Tb1": 1.69, "Tb2": 1.82, "Tb3": 1.67, "Re1": 0.44, "Re2": 0.16, "C1": -1.69, "C2": -1.1, "C3": -1.15, "C4": -1.68}, "mean_basin_volumes_Å3": {"Tb": 16.2, "Re": 20.9, "C": 14.2}}, "ground_state": {"method": "r²SCAN", "program": "our DFT code", "energy_above_hull_meV_per_atom": 2, "magnetic_order_without_4f_moments": "none"}, "run_times": {"this_property": ["Our DFT code, r²SCAN single point with Bader charges (32 atoms, 250 k-points): 52 s on 16 vCPUs (AMD EPYC)."]}}